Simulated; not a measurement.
{"series": "Responses to fields and strains: ZnO with n Be on cation sites, in a cell of 48 formula units, as a film at +2% strain", "what_changes": "the number n", "about": "These values are gathered from the members' own records, and the series may have further members that aren't given here. A pair of members is compared in the methods that have both. The methods disagree on it if two put it in opposite orders, each by more than any stated margin, and it's otherwise too close to tell if one is within that margin. Signs are counted likewise. A percentage is null where the mean size is within the margin. Agreement between methods doesn't show that they're right.", "quantities": [{"quantity": "the wurtzite phase's static permittivity along c", "methods_and_checks": ["DFT, for one domain at 0 K, from structures that the learned potential PET-MAD proposed. Each functional has its own relaxations. Against measurements, the static permittivity of stress-free cells in r²SCAN+rVV10 had errors of +12 to +18% (2 values) in ZnO and its alloys."], "members": [{"member": "n = 0 (Zn48O48)", "r²SCAN+rVV10": 10.07, "r²SCAN": 10.16, "PBEsol": 11.36, "LDA": 10.59}, {"member": "n = 4 (Zn44Be4O48)", "r²SCAN+rVV10": 9.98, "r²SCAN": 10.09, "PBEsol": 11.03, "LDA": 10.32}, {"member": "n = 12 (Zn36Be12O48)", "r²SCAN+rVV10": 10.06, "r²SCAN": 10.2, "PBEsol": 10.79, "LDA": 10.1}], "agreement": {"margin": 0.05, "all methods": {"on_each_member's_sign": {"agree": 3, "disagree": 0}, "on_each_pair's_order": {"agree": 1, "disagree": 1, "too_close_to_tell": 1}}, "r²SCAN against r²SCAN+rVV10": {"on_each_member's_sign": {"agree": 3, "disagree": 0}, "on_each_pair's_order": {"agree": 2, "disagree": 0, "too_close_to_tell": 1}, "mean_difference": 0.113, "mean_absolute_difference_as_percent_of_the_mean_size": 1.1, "mean_absolute_difference_in_changes_between_members_as_percent_of_their_mean_size": 55.6}, "PBEsol against r²SCAN+rVV10": {"on_each_member's_sign": {"agree": 3, "disagree": 0}, "on_each_pair's_order": {"agree": 1, "disagree": 1, "too_close_to_tell": 1}, "mean_difference": 1.02, "mean_absolute_difference_as_percent_of_the_mean_size": 10.2, "mean_absolute_difference_in_changes_between_members_as_percent_of_their_mean_size": 622.2}, "LDA against r²SCAN+rVV10": {"on_each_member's_sign": {"agree": 3, "disagree": 0}, "on_each_pair's_order": {"agree": 1, "disagree": 1, "too_close_to_tell": 1}, "mean_difference": 0.3, "mean_absolute_difference_as_percent_of_the_mean_size": 3.0, "mean_absolute_difference_in_changes_between_members_as_percent_of_their_mean_size": 533.3}}}, {"quantity": "the wurtzite phase's e33, in C/m²", "methods_and_checks": ["DFT, for one domain at 0 K, from structures that the learned potential PET-MAD proposed. Each functional has its own relaxations. Against measurements, the constants e of stress-free cells in r²SCAN+rVV10 had errors of +9 to +43% (3 values) in ZnO and its alloys."], "members": [{"member": "n = 0 (Zn48O48)", "r²SCAN+rVV10": 1.63, "r²SCAN": 1.57, "PBEsol": 1.53, "LDA": 1.6}, {"member": "n = 4 (Zn44Be4O48)", "r²SCAN+rVV10": 1.6, "r²SCAN": 1.53, "PBEsol": 1.5, "LDA": 1.57}, {"member": "n = 12 (Zn36Be12O48)", "r²SCAN+rVV10": 1.54, "r²SCAN": 1.47, "PBEsol": 1.44, "LDA": 1.51}], "agreement": {"margin": 0.015, "all methods": {"on_each_member's_sign": {"agree": 3, "disagree": 0}, "on_each_pair's_order": {"agree": 3, "disagree": 0}}, "r²SCAN against r²SCAN+rVV10": {"on_each_member's_sign": {"agree": 3, "disagree": 0}, "on_each_pair's_order": {"agree": 3, "disagree": 0}, "mean_difference": -0.0667, "mean_absolute_difference_as_percent_of_the_mean_size": 4.2, "mean_absolute_difference_in_changes_between_members_as_percent_of_their_mean_size": 11.1}, "PBEsol against r²SCAN+rVV10": {"on_each_member's_sign": {"agree": 3, "disagree": 0}, "on_each_pair's_order": {"agree": 3, "disagree": 0}, "mean_difference": -0.1, "mean_absolute_difference_as_percent_of_the_mean_size": 6.3, "mean_absolute_difference_in_changes_between_members_as_percent_of_their_mean_size": 0.0}, "LDA against r²SCAN+rVV10": {"on_each_member's_sign": {"agree": 3, "disagree": 0}, "on_each_pair's_order": {"agree": 3, "disagree": 0}, "mean_difference": -0.03, "mean_absolute_difference_as_percent_of_the_mean_size": 1.9, "mean_absolute_difference_in_changes_between_members_as_percent_of_their_mean_size": 0.0}}}, {"quantity": "the wurtzite phase's d33 with its plane clamped, in pm/V", "methods_and_checks": ["DFT, for one domain at 0 K, from structures that the learned potential PET-MAD proposed. Each functional has its own relaxations. Against measurements, the constants d of stress-free cells in r²SCAN+rVV10 had errors of +71 to +122% (2 values) in ZnO and its alloys."], "members": [{"member": "n = 0 (Zn48O48)", "r²SCAN+rVV10": 9.01, "r²SCAN": 8.68, "PBEsol": 8.55, "LDA": 8.14}, {"member": "n = 4 (Zn44Be4O48)", "r²SCAN+rVV10": 8.23, "r²SCAN": 7.88, "PBEsol": 7.84, "LDA": 7.47}, {"member": "n = 12 (Zn36Be12O48)", "r²SCAN+rVV10": 7.06, "r²SCAN": 6.75, "PBEsol": 6.76, "LDA": 6.5}], "agreement": {"margin": 0.05, "all methods": {"on_each_member's_sign": {"agree": 3, "disagree": 0}, "on_each_pair's_order": {"agree": 3, "disagree": 0}}, "r²SCAN against r²SCAN+rVV10": {"on_each_member's_sign": {"agree": 3, "disagree": 0}, "on_each_pair's_order": {"agree": 3, "disagree": 0}, "mean_difference": -0.33, "mean_absolute_difference_as_percent_of_the_mean_size": 4.1, "mean_absolute_difference_in_changes_between_members_as_percent_of_their_mean_size": 2.1}, "PBEsol against r²SCAN+rVV10": {"on_each_member's_sign": {"agree": 3, "disagree": 0}, "on_each_pair's_order": {"agree": 3, "disagree": 0}, "mean_difference": -0.383, "mean_absolute_difference_as_percent_of_the_mean_size": 4.7, "mean_absolute_difference_in_changes_between_members_as_percent_of_their_mean_size": 8.2}, "LDA against r²SCAN+rVV10": {"on_each_member's_sign": {"agree": 3, "disagree": 0}, "on_each_pair's_order": {"agree": 3, "disagree": 0}, "mean_difference": -0.73, "mean_absolute_difference_as_percent_of_the_mean_size": 9.0, "mean_absolute_difference_in_changes_between_members_as_percent_of_their_mean_size": 15.9}}}, {"quantity": "the wurtzite phase's thickness coupling kt², in %", "methods_and_checks": ["DFT, for one domain at 0 K, from structures that the learned potential PET-MAD proposed. Each functional has its own relaxations. This quantity wasn't checked against measurements in ZnO."], "members": [{"member": "n = 0 (Zn48O48)", "r²SCAN+rVV10": 14.1, "r²SCAN": 13.2, "PBEsol": 11.5, "LDA": 12.2}, {"member": "n = 4 (Zn44Be4O48)", "r²SCAN+rVV10": 13.0, "r²SCAN": 11.9, "PBEsol": 10.7, "LDA": 11.3}, {"member": "n = 12 (Zn36Be12O48)", "r²SCAN+rVV10": 10.9, "r²SCAN": 9.9, "PBEsol": 9.3, "LDA": 9.9}], "agreement": {"margin": 0.15, "all methods": {"on_each_member's_sign": {"agree": 3, "disagree": 0}, "on_each_pair's_order": {"agree": 3, "disagree": 0}}, "r²SCAN against r²SCAN+rVV10": {"on_each_member's_sign": {"agree": 3, "disagree": 0}, "on_each_pair's_order": {"agree": 3, "disagree": 0}, "mean_difference": -1.0, "mean_absolute_difference_as_percent_of_the_mean_size": 7.9, "mean_absolute_difference_in_changes_between_members_as_percent_of_their_mean_size": 6.2}, "PBEsol against r²SCAN+rVV10": {"on_each_member's_sign": {"agree": 3, "disagree": 0}, "on_each_pair's_order": {"agree": 3, "disagree": 0}, "mean_difference": -2.17, "mean_absolute_difference_as_percent_of_the_mean_size": 17.1, "mean_absolute_difference_in_changes_between_members_as_percent_of_their_mean_size": 31.3}, "LDA against r²SCAN+rVV10": {"on_each_member's_sign": {"agree": 3, "disagree": 0}, "on_each_pair's_order": {"agree": 3, "disagree": 0}, "mean_difference": -1.53, "mean_absolute_difference_as_percent_of_the_mean_size": 12.1, "mean_absolute_difference_in_changes_between_members_as_percent_of_their_mean_size": 28.1}}}, {"quantity": "the wurtzite phase's C33, in GPa", "methods_and_checks": ["DFT, for one domain at 0 K, from structures that the learned potential PET-MAD proposed. Each functional has its own relaxations. Against measurements, the stiffness of stress-free cells in r²SCAN+rVV10 had errors of −19 to +14% (5 values) in ZnO and its alloys."], "members": [{"member": "n = 0 (Zn48O48)", "r²SCAN+rVV10": 181.0, "r²SCAN": 181.0, "PBEsol": 179.0, "LDA": 197.0}, {"member": "n = 4 (Zn44Be4O48)", "r²SCAN+rVV10": 195.0, "r²SCAN": 194.0, "PBEsol": 191.0, "LDA": 210.0}, {"member": "n = 12 (Zn36Be12O48)", "r²SCAN+rVV10": 218.0, "r²SCAN": 217.0, "PBEsol": 213.0, "LDA": 233.0}], "agreement": {"margin": 1.5, "all methods": {"on_each_member's_sign": {"agree": 3, "disagree": 0}, "on_each_pair's_order": {"agree": 3, "disagree": 0}}, "r²SCAN against r²SCAN+rVV10": {"on_each_member's_sign": {"agree": 3, "disagree": 0}, "on_each_pair's_order": {"agree": 3, "disagree": 0}, "mean_difference": -0.667, "mean_absolute_difference_as_percent_of_the_mean_size": 0.3, "mean_absolute_difference_in_changes_between_members_as_percent_of_their_mean_size": 2.7}, "PBEsol against r²SCAN+rVV10": {"on_each_member's_sign": {"agree": 3, "disagree": 0}, "on_each_pair's_order": {"agree": 3, "disagree": 0}, "mean_difference": -3.67, "mean_absolute_difference_as_percent_of_the_mean_size": 1.9, "mean_absolute_difference_in_changes_between_members_as_percent_of_their_mean_size": 8.1}, "LDA against r²SCAN+rVV10": {"on_each_member's_sign": {"agree": 3, "disagree": 0}, "on_each_pair's_order": {"agree": 3, "disagree": 0}, "mean_difference": 15.3, "mean_absolute_difference_as_percent_of_the_mean_size": 7.7, "mean_absolute_difference_in_changes_between_members_as_percent_of_their_mean_size": 2.7}}}]}